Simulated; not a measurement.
{"formula": "La3RhO6", "space_group": "R-3", "property": "electronic permittivity and Born charges", "method": {"name": "HSE06 perturbation theory, with the ions held, on the structure from r²SCAN", "program": "dft", "known_error": "In our tests of HSE06 on 19 crystals without moments, the electronic permittivity was typically 2% from the measured one, and at worst 35% too low."}, "notes": ["The indices and the reflectance, at normal incidence, hold well below the gap and above the vibrations, and the polarisability is by Clausius and Mossotti's relation. A single permittivity is a mean over directions, and the single index and the reflectance follow from the mean electronic permittivity. The principal indices are listed lowest first, and the birefringence is their spread.", "Tensors have x along a and y in the plane of a and b, and a Born tensor is that of the atom at its site's listed position, with a row for each direction of the field. An element's sites are numbered in the structure's order.", "The structure's stability wasn't tested in HSE06.", "The remaining notes are on the crystal's structure and ground state.", "In our tests on compounds of Rh, Ir, Pd, Pt or Au with oxygen or a halogen, the gap in r²SCAN was typically 30 to 50% narrower than HSE06's, which may itself be too wide."], "values": {"electronic_permittivity": 4.59, "refractive_index": 2.14, "principal_refractive_indices": [2.068, 2.178, 2.178], "birefringence": 0.11, "reflectance_below_the_gap": 0.132, "electronic_polarisability_Å3_per_formula_unit": 20.2, "electronic_permittivity_tensor": [[4.74, 0, 0], [0, 4.74, 0], [0, 0, 4.28]], "born_charges_e": [{"site": "La", "mean": 4.18, "tensor": [[3.96, -0.11, -0.2], [-0.15, 4.45, 0.27], [-0.34, 0.26, 4.13]]}, {"site": "Rh1", "mean": 1.69, "tensor": [[2.09, -0.02, 0], [0.02, 2.09, 0], [0, 0, 0.91]]}, {"site": "Rh2", "mean": 2.75, "tensor": [[3.37, 0.02, 0], [-0.02, 3.37, 0], [0, 0, 1.5]]}, {"site": "O1", "mean": -2.41, "tensor": [[-2.42, 0.21, -0.34], [0.24, -2.96, 0.67], [-0.34, 0.54, -1.86]]}, {"site": "O2", "mean": -2.51, "tensor": [[-2.15, 0.24, -0.17], [0.25, -2.71, 0.57], [-0.06, 0.54, -2.67]]}]}, "structure": {"cell": {"a": 10.173, "c": 10.376}, "sites": [["La", "18f", 0.0477, 0.2686, 0.1805], ["Rh", "3a", 0, 0, 0], ["Rh", "3b", 0, 0, 0.5], ["O", "18f", 0.0308, 0.194, 0.904], ["O", "18f", 0.0394, 0.1989, 0.3992]], "relaxed_in": "r²SCAN", "starting_structure": "a calculated one from the Alexandria database"}, "ground_state": {"method": "r²SCAN", "program": "dft", "energy_above_hull_meV_per_atom": 61, "magnetic_order": "none"}, "run_times": {"this_property": ["HSE06 single point (20 atoms, 3×3×3 k-mesh): 28 s on 16 vCPUs (Intel Xeon).", "HSE06 DFPT permittivity and Born charges with their ground state (20 atoms, 3×3×3 k-mesh, further k-points of its own for the field's response): 1.7 min on 32 vCPUs (Intel Xeon).", "Together these used 62 vCPU-minutes."]}}